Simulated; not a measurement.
{"formula": "Sn", "space_group": "I4/mmm", "property": "relaxed structure and formation energy", "method": {"name": "r²SCAN", "program": "dft", "known_error": "On elements in our tests, it missed measured volumes by 1.5% on average. Its competing phases and elements may have used any of our builds. Put on one zero, their energies agreed within 0.13 meV per atom in nine of ten, but about one magnetic run in fifty ended in another state."}, "notes": ["A learned potential took the relaxation's first steps, and DFT finished it. No distortion of lower symmetry was looked for, except any that an order of spins or orbitals brings, so the crystal may be unstable against one.", "The values with spin–orbit coupling rest on a further run, with no atom moved. All the others leave it out.", "The hull is built from a list of measured and predicted phases of these elements, in the same method. Most of those were relaxed by a learned potential and then loosely by DFT, which in a few left the potential's cell as it was.", "The states at the Fermi level are averaged over about 0.1 eV.", "The formation energy is relative to grey Sn.", "A real form can lie above another if it is made at high pressure or temperature. DFT can also misrank two forms, as r²SCAN puts rutile above anatase, and hcp Co above bcc.", "r²SCAN puts grey tin, the reference for Sn, about 0.1 eV per atom too far below white tin, the metal (against the real difference in Mehl et al., arXiv:2010.07168). So a metal's formation energy can be about 0.1 eV too high for each Sn atom, as our fit to measured intermetallics also finds, with a wide scatter. That changes its energy above the hull only where elemental Sn is a competing phase."], "values": {"formation_energy_eV_per_atom": 0.23, "energy_above_hull_meV_per_atom": 230, "cohesive_energy_eV_per_atom": 3.03, "band_gap_eV": 0.0, "states_at_fermi_level_per_eV_per_atom": 0.51, "unenhanced_sommerfeld_coefficient_mJ_per_K2_per_mol_of_atoms": 1.21, "density_g_per_cm3": 7.24, "volume_Å3_per_atom": 27.22, "magnetic_order": "none", "formation_energy_with_spin_orbit_eV_per_atom": 0.235, "band_gap_with_spin_orbit_eV": 0.0, "states_at_fermi_level_with_spin_orbit_per_eV_per_atom": 0.51, "dimensions_of_bonding": 3, "is_polar": false, "nearest_neighbours_Å": {"Sn–Sn": 3.31}, "neighbours": {"Sn": "10 Sn at 3.31 Å"}}, "measured": ["Measured on Sn (β (white), I41/amd): Sommerfeld coefficient 1.78 mJ/(K²·mol of atoms).", "Measured on Sn (phase not stated): Sommerfeld coefficient 1.78 mJ/(K²·mol of atoms) (extrapolated to 0 K).", "Measured on Sn (I41/amd): Sommerfeld coefficient 1.84 mJ/(K²·mol of atoms) (low-temperature linear term, rough value).", "Measured on Sn (α, Fd-3m): band gap 0.0 eV (300 K).", "Measured on Sn (α): band gap 0.0 eV (300 K, direct).", "Measured on Sn (α, Fd-3m): band gap 0.0 eV (0 K).", "Measured on Sn (phase not stated): cohesive energy 301 kJ/mol (atomization enthalpy at 0 K).", "Measured on Sn (I41/amd): cohesive energy 3.14 eV per atom (0 K).", "Measured on Sn (I41/amd): cohesive energy 301.2 kJ/mol, or 3.122 eV per atom (enthalpy of atomisation).", "Measured on Sn (β (white), I41/amd): density 7290 kg/m³ (293 K).", "Measured on Sn (β (white), I41/amd): density 7.31 g/cm³ (293 K).", "Measured on Sn (white tin (β, body-centred tetragonal), I41/amd): density 7.3 g/cm³.", "Measured: formation enthalpy -0.5 kcal/mol, or -0.0217 eV/atom (II).", "Measured: formation enthalpy -0.5 kcal/mol (II).", "Measured: volume 29.51 Å³/atom (diffraction)."], "structure": {"cell": {"a": 4.056, "c": 3.31}, "sites": [["Sn", "2a", 0, 0, 0]], "relaxed_in": "r²SCAN", "before_relaxation": {"source": "a calculated one from the Open Quantum Materials Database", "space_group": "I4/mmm", "cell": {"a": 4.07, "c": 3.259}, "sites": [["Sn", "2a", 0, 0, 0]]}}, "notes_on_the_results": {"notes": ["Another structure of this formula, a measured one (COD 9008568) in space group Fd-3m, lies 230 meV per atom below the crystal. That structure has a formation energy of 0.000 eV per atom and 35.6 Å³ per atom, and is listed with 2 atoms in its primitive cell. On its own mesh of k-points, that structure's gap is zero in r²SCAN.", "The relaxed crystal is itself among the listed phases, one from the Materials Project, and the Materials Project or the COD lists a sample in its space group.", "No moments survive from a start with parallel spins."]}, "run_times": {"relaxation_and_ground_state": ["The learned potential PET-MAD, first guess at the structure, which DFT may not use (1 atom): 12 s on 4 vCPUs (AMD EPYC).", "r²SCAN single point (1 atom, 7×7×7 k-mesh, spin-polarised): 6 s on 4 vCPUs (Intel Xeon).", "r²SCAN relaxation, 2 runs (1 atom): 12 s (15×15×15 k-mesh, 5 steps) and 28 s (20×20×20 k-mesh, 9 steps) on 4 vCPUs (Intel Xeon).", "r²SCAN single point with band energies (1 atom, 1,536 k-points, bands at 641 k-points): 9 s on 4 vCPUs (Intel Xeon).", "r²SCAN single point with density of states (1 atom, 17×17×17 k-mesh): 14 s on 4 vCPUs (Intel Xeon).", "r²SCAN+SOC single point with density of states (1 atom, 17×17×17 k-mesh): 30 s on 4 vCPUs (Intel Xeon).", "Together these used 7.4 vCPU-minutes."]}}